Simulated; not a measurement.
{"fragment": "SiH3Br", "formula": "SiH3Br", "face": "ZrSi₂(021)", "about": "Part of a network of reactions for the thermal atomic layer deposition of ZrSi2 on itself. The slab was cut from the crystal at rev-vdW-DF2's lattice (a = 3.698, b = 14.789, c = 3.674 Å), and is 8.9 Å thick, with its lowest 56% of atoms held and Si outermost. In rev-vdW-DF2 it had the lowest surface energy, by only 2.8%, of 36 endings of 9 low-index faces that aren't polar, each in its smallest cell, at chemical potentials midway between those of the film's equilibria with its two neighbouring solids. In rev-vdW-DF2's tests of this slab with Cl, CO and an adatom, a finer k-mesh than the energies' moved an energy of adsorption by up to 0.02 eV (1.3%), a wider cell (where the site was the same) by 0.03 eV (2.3%), and more held layers by 0.10 eV (7.1%), where the percentages are of those energies' mean size. By rev-vdW-DF2's static energies this ending would take up more Si even at the film's Si-poor limit, so a lone fragment here binds to a face that would probably be partly covered.", "method": "Plane-wave PAW DFT. rev-vdW-DF2 made the structures and vibrations, from starts that learned potentials proposed, and r²SCAN+rVV10, optB88-vdW and RPBE are single points on those structures. optB88-vdW is close kin to rev-vdW-DF2, so their agreement shows little, and RPBE has no dispersion, so it binds large fragments too weakly. A star marks what is adsorbed. Each fragment is alone in its cell on a clean face, where a film that grows is crowded and rough. Energies are electronic, with no zero-point energy unless they say so. The slab is Zr18Si36, with its lowest 30 atoms held, in a cell of 0.92 nm² by 25 Å, with a dipole correction. Its k-mesh is 2×2 shifted for structures and 3×3 for energies, which are extrapolated from a Gaussian smearing of 0.2 eV. Each energy had a search for lower electronic states. rev-vdW-DF2's also tested for a magnet, and the other methods have spin only where it found one. Free molecules and solids were relaxed in rev-vdW-DF2 too, in cells and meshes of their own, and each method has one cutoff for them and the slab. Atoms count as bonded within 1.22 times the sum of their covalent radii plus 0.1 Å, and hollows of different stacking aren't told apart. Wavenumbers are with the slab held still, so by the reduced mass the stretch of a bond to one of its atoms is too low, by up to about half where that atom is much the lighter.", "search": "The learned potential PET-MAD relaxed 40 starts, which were made by bringing the free molecule down onto the face, so a form that lies behind a barrier isn't among them. It then tried 16 changes to the lowest. Another learned potential relaxed 96 more starts. DFT relaxed 5 of the proposed structures.", "known_errors": ["Against 9 binding energies of H, O and small molecules on Ru, Rh and Ir, derived from measurements, the mean absolute error was 0.33 eV (29% of the mean size) in rev-vdW-DF2, 0.49 (43%) in r²SCAN+rVV10, 0.33 (29%) in optB88-vdW and 0.29 (25%) in RPBE. In rev-vdW-DF2, all of them were too strong. RPBE's error is mostly that of NH₃ and two alkanes, which it binds too weakly or not at all. In rev-vdW-DF2, 7 differences between them of over 0.2 eV (0.61 on average) were 25% off, and 100% had the right sign. So rev-vdW-DF2 missed our pass mark (0.2 eV and 25%, with differences under 50% off and 85% right in sign). Trends between faces are barely tested. No measured case had a halogen, a precursor or a large ligand, or was on Mo or a compound.", "A random 75 early fragments were searched again, about three times as hard and from another seed. In rev-vdW-DF2 that found a state over 0.1 eV lower (3% of a mean formation energy) in 6 of them, by at most 0.8 eV. The larger ones among them had had about 50 to 65 starts on PET-MAD, where later ones have 112."], "adsorption_energy_eV": {"reaction": "SiH3Br(g) → SiH3Br*", "rev-vdW-DF2": -0.53, "r²SCAN+rVV10": -0.53, "optB88-vdW": -0.55, "RPBE": 0.06, "range": "0.61 eV, 146% of their mean size (0.02 eV without RPBE)", "signs": "differ, but only by RPBE's"}, "formation_energy_eV": {"reaction": "SiH4(g) + HBr(g) → SiH3Br* + H2(g)", "rev-vdW-DF2": -1.27, "r²SCAN+rVV10": -1.3, "optB88-vdW": -1.31, "RPBE": -0.62, "range": "0.69 eV, 61% of their mean size (0.04 eV without RPBE)", "signs": "agree"}, "desorption": {"about": "Whole, by detailed balance with an ideal gas, assuming that every collision sticks with no barrier, on 15 sites a nm². It may react sooner. The adsorbate's atoms vibrate harmonically on a rigid slab, with imaginary modes and those under 50 cm⁻¹ raised to that, which understates the entropy of what is loosely bound.", "°C": [200, 300, 400], "rev-vdW-DF2_zero_point_change_on_adsorbing_eV": 0.02, "free_energy_of_adsorption_at_10_Pa_eV": {"rev-vdW-DF2": [0.66, 0.9, 1.13], "r²SCAN+rVV10": [0.66, 0.9, 1.13], "optB88-vdW": [0.65, 0.88, 1.12]}, "log10_rate_constant_per_s": {"rev-vdW-DF2": [10.9, 11.7, 12.3], "r²SCAN+rVV10": [10.9, 11.8, 12.3], "optB88-vdW": [10.8, 11.6, 12.2], "range": [0.1, 0.2, 0.1]}, "unbound_at_this_structure_or_too_weakly_bound_for_a_rate_in": ["RPBE"]}, "in_rev-vdW-DF2": {"bonded": "Si to 1 Zr; H to 1 Zr", "bonds_to_the_slab_Å": {"Si1–Zr(s)": [3.24], "H3–Zr(s)": [2.07]}, "own_bonds_Å": {"Si1–H2": 1.48, "Si1–H3": 1.53, "Si1–H4": 1.48, "Si1–Br5": 2.27}, "bader_charge_e": -0.14, "bader_charges_e": {"Si1": 2.51, "H2": -0.64, "H3": -0.7, "H4": -0.63, "Br5": -0.67}, "work_function_eV": {"clean": 4.95, "with_it": 5.19}, "d_band_centre_of_the_bonded_atoms_when_clean_eV": 1.31, "largest_move_of_a_slab_atom_Å": 0.08, "wavenumbers_cm-1": "13 24 51 100 162 247 357 646 698 715 829 1015 1930 2173 2205", "poses_and_their_eV_above_it_on_the_structures_mesh": [["Si to 1 Zr; H to 1 Zr", 0.0], ["H to 1 Zr", 0.09], ["H to 1 Zr", 0.11]], "structure_Å": "Si1 0.00 0.00 2.06; H2 1.24 0.77 1.84; H3 -1.14 0.16 1.05; H4 0.16 -1.43 2.43; Br5 -1.09 1.03 3.76; Zr(s) -0.98 0.31 -1.01"}, "run_times": ["a search for a fragment's poses with the learned potential PET-MAD (59 atoms): 218 s on 16 vCPUs (Intel Xeon).", "relaxations with a learned potential, and not DFT (59 atoms): 11 s on one shared H100.", "rev-vdW-DF2 relaxation of a slab, 6 runs (54 to 59 atoms): 18 to 268 s each on 16 vCPUs (AMD EPYC, Intel Xeon).", "rev-vdW-DF2 single point on a slab, with a search for lower electronic states, 4 runs (54 to 59 atoms): 11 to 139 s each on 16 vCPUs (AMD EPYC).", "r²SCAN+rVV10 single point on a slab, with a search for lower electronic states, 2 runs (54 to 59 atoms): 59 to 105 s each on 16 vCPUs (AMD EPYC, Intel Xeon).", "optB88-vdW single point on a slab, with a search for lower electronic states, 2 runs (54 to 59 atoms): 20 to 50 s each on 16 vCPUs (AMD EPYC, Intel Xeon).", "RPBE single point on a slab, with a search for lower electronic states, 2 runs (54 to 59 atoms): 16 to 20 s each on 16 vCPUs (AMD EPYC).", "rev-vdW-DF2 force constants of an adsorbate by finite differences in the DFT code (59 atoms): 364 s on 16 vCPUs (AMD EPYC)."]}